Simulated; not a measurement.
{"formula": "RbCuCdSe2", "space_group": "Cmme", "property": "band gap", "method": {"name": "HSE06, without phonons or spin–orbit coupling, but for the values that name the coupling", "program": "dft", "known_error": "In our tests on 80 compounds of Cu or Ag, HSE06 missed the measured gap by 0.35 eV on average, and was usually too narrow."}, "notes": ["Coordinates of k are in the reciprocal axes of the conventional cell."], "structure": {"cell": {"a": 6.465, "b": 14.333, "c": 5.856}, "sites": [["Rb", "4g", 0, 0.25, 0.2426], ["Cu", "4c", 0, 0, 0], ["Cd", "4b", 0.25, 0, 0.5], ["Se", "8m", 0, 0.1153, 0.7377]], "relaxed_in": "r²SCAN+rVV10", "starting_structure": "a calculated one from the Alexandria database"}, "values": {"band_gap_eV": 2.63, "gap_type": "indirect", "valence_top_at": "zone-boundary point k = (0, 0, 0.5)", "conduction_bottom_at": "Γ", "least_direct_gap_eV": 2.98, "least_direct_gap_at": "Γ", "band_gap_with_spin_orbit_eV": 2.62}, "ground_state": {"method": "r²SCAN+rVV10", "program": "dft", "energy_above_hull_meV_per_atom": 41, "band_gap_eV": 1.94, "magnetic_order": "none"}, "notes_on_the_results": {"notes": ["The gap with spin–orbit coupling is HSE06's, less the 0.01 eV that the coupling takes from the gap in r²SCAN on this structure.", "The remaining notes are on the crystal's structure and ground state.", "The crystal's relaxation began in space group P2/c with 10 atoms in the primitive cell, and ended within 0.03 Å of the higher symmetry of space group Cmme."]}, "run_times": {"this_property": ["HSE06 single point with band energies (10 atoms, 36 k-points, bands at 5 k-points): 18 s on 16 vCPUs (Intel Xeon).", "r²SCAN single point, 2 runs (10 atoms): 11 s (36 k-points) and 38 s (150 k-points) on 4 vCPUs (Intel Xeon).", "r²SCAN single point with band energies (10 atoms, 36 k-points, bands at 107 k-points): 7 s on 16 vCPUs (AMD EPYC).", "r²SCAN single point with band energies (10 atoms, 36 k-points, bands at 11 k-points): 17 s on 4 vCPUs (Intel Xeon).", "r²SCAN+SOC single point with band energies (10 atoms, 36 k-points, with a search for the band edges over many further k-points): 13 s on 16 vCPUs (Intel Xeon).", "Together these used 15 vCPU-minutes.", "Of these, the runs added for a study of the band edges with spin–orbit coupling (methods run: r²SCAN, r²SCAN+SOC) used 9.7 vCPU-minutes.", "A calculation may also rest on runs that weren't added for it."]}}